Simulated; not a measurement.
{"formula": "Ga2TaNb2S6", "space_group": "R32", "property": "electric field gradients and quadrupole couplings", "method": {"name": "r²SCAN+rVV10", "program": "dft", "known_error": "In our tests on 74 crystals, 83 quadrupole couplings of various elements lay typically 10% from the measured ones, and within 25% four times in five, though small ones can be far off."}, "notes": ["The gradients are for atoms at rest. Vzz is the tensor's principal value of largest size. A coupling is the size of eQVzz/h, for the isotope's tabulated quadrupole moment Q (Stone, IAEA, INDC(NDS)-0833, 2021).", "Spin–orbit coupling is left out, which can move the gradients at and beside Ta. In our tests it moved some heavy elements' by next to nothing, and Bi's in Bi₂Se₃ by over half."], "caution": "Some of these results are doubtful; see the notes after them.", "structure": {"cell": {"a": 5.774, "c": 23.482}, "sites": [["Ga", "6c", 0, 0, 0.1431], ["Ta", "3a", 0, 0, 0], ["Nb", "6c", 0, 0, 0.3333], ["S", "18f", 0.0003, 0.3327, 0.0665]], "relaxed_in": "r²SCAN+rVV10", "starting_structure": "a calculated one, made by putting other elements into a structure from the Materials Project or the Crystallography Open Database and relaxing it with the learned potential PET-OMat"}, "values": {"sites": {"Ga": {"Vzz_1e21_V_per_m2": -3.19, "asymmetry": 0.0, "Vzz_axis": "along c", "isotope": "69Ga", "quadrupole_coupling_size_MHz": 13.2, "highest_NQR_line_MHz": 6.6}, "Ta": {"Vzz_1e21_V_per_m2": -11.7, "asymmetry": 0.0, "isotope": "181Ta", "quadrupole_coupling_size_MHz": 901, "highest_NQR_line_MHz": 193}, "Nb": {"Vzz_1e21_V_per_m2": -2.15, "asymmetry": 0.0, "isotope": "93Nb", "quadrupole_coupling_size_MHz": 16.6, "highest_NQR_line_MHz": 2.77}, "S": {"Vzz_1e21_V_per_m2": 2.69, "asymmetry": 0.59, "isotope": "33S", "quadrupole_coupling_size_MHz": 4.52, "highest_NQR_line_MHz": 2.39}}}, "ground_state": {"method": "r²SCAN+rVV10", "program": "dft", "energy_above_hull_meV_per_atom": 81, "magnetic_order": "none"}, "notes_on_the_results": {"notes": ["By Löwdin's projections, Ga's p orbital along the axis of Vzz holds 0.47 electrons, and the two across it 0.37 each on average. These counts move charge from anions to cations, so they compare only between sites with like neighbours, and to about 0.03 electron. In our tests an imbalance of under 0.2 electron followed the gradient poorly.", "At Ta, Nb and S, a coarser mesh of k-points may change the gradient by up to a quarter, or by 0.04 × 10²¹ V/m² where it is small."]}, "run_times": {"this_property": ["r²SCAN+rVV10 single point with electric field gradients, 2 runs (11 atoms): 11 s (500 k-points) and 18 s (1,323 k-points) on 16 vCPUs (AMD EPYC).", "r²SCAN+rVV10 single point (11 atoms, 500 k-points): 14 s on 16 vCPUs (AMD EPYC).", "Together these used 11 vCPU-minutes."]}}